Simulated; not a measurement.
{"formula": "Co10AlB3", "space_group": "Fm-3m", "property": "magnetocrystalline anisotropy and orbital moments", "method": {"name": "r²SCAN with spin–orbit coupling, by second variation with a local stand-in for r²SCAN's exchange–correlation kernel in the spins' response", "program": "dft", "known_error": "We haven't tested its orbital moments against measurements."}, "notes": ["Orbital moments are means over a site's atoms, within atomic spheres, in second variation, and positive where parallel to the atom's spin.", "The finest k-mesh has 125 points, with 154 empty bands and a smearing of 0.1 eV.", "An element's sites are numbered as they come in the structure.", "The remaining notes are on the crystal's structure and ground state.", "r²SCAN puts the magnetic metals Cr, Fe and Co too low in energy beside many of their compounds, so one that has been made can seem unstable, most of all where that element is among its competing phases.", "r²SCAN can give a metal moments that are too large, or that the real one lacks, and can choose the wrong order."], "values": {"anisotropy_constant_MJ_per_m3": null, "spin_magnetisation_T": 1.05, "orbital_moments_μB": {"spins along a": {"Co1": 0.033, "Co2": 0.072}}}, "structure": {"cell": {"a": 10.345}, "sites": [["Co", "32f", 0.3818, 0.3818, 0.3818], ["Co", "48h", 0, 0.1681, 0.1681], ["Al", "8c", 0.25, 0.25, 0.25], ["B", "24e", 0.2803, 0, 0]], "relaxed_in": "r²SCAN", "starting_structure": "a calculated one from the Alexandria database"}, "ground_state": {"method": "r²SCAN", "program": "dft", "energy_above_hull_meV_per_atom": 65, "magnetic_order": "ferromagnetic"}, "notes_on_the_results": {"notes": ["Spin–orbit coupling is added to the collinear state by second variation. In r²SCAN the spin moments within atomic spheres are Co1 0.80, Co2 1.72, Al −0.05, B −0.10 μB.", "The crystal and its order are cubic, so to second order in the coupling no direction is favoured. The fourth-order constant that is left isn't calculated. In a metal it is usually some hundredths of a MJ/m³, but can be much more where an atom has a large orbital moment."]}, "run_times": {"this_property": ["r²SCAN single point with force-theorem magnetic anisotropy (28 atoms, 5×5×5 k-mesh, spin-polarised): 57 s on 16 vCPUs (AMD EPYC)."]}}